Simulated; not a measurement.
{"formula": "SrTe3", "space_group": "P4/mmm", "property": "orbital make-up of the electronic states", "method": {"name": "r²SCAN+rVV10, with Löwdin's projections of the states", "program": "our DFT code", "known_error": "In our tests on 61 crystals, our DFT code and VASP agreed within 0.05 eV on a centre and 1 point on a share nine times in ten, but another choice of orbitals often changes a share by 10 to 60% of itself, and typically moves a centre by 0.1 eV, or by 0.3 for an early metal's d and 0.7 for a metal's p."}, "notes": ["Our DFT code projects the states on free atoms' orbitals, made orthogonal by Löwdin's method, and our own script averages over energy, so counts and shares are approximate.", "A shell's centre is the mean energy of the middle 80% of its filled states, over all its element's atoms, and its marks are the means around their 10% and 90% points. Its count includes its share of the bonds, so a formally empty shell has one too.", "Energies are from the Fermi level, and states are counted down to −17 eV. A shell may have gaps between its marks, so its centre is a mean and needn't be a level. Weight in a distant band can pull a mark far out, and the centre too.", "Densities of states are of both spins, and are converged to about 5%, except beside narrow peaks and in dips. Those at the Fermi level are averaged over about 0.1 eV, so beside a steep edge they take in its tail.", "The rest of the states lies in shells that aren't named, such as most elements' outer s, or in no orbital, as between the atoms. Most metals' empty p shells aren't projected on, so their neighbours' counts and shares take in part of that weight.", "The empty d shell of Sr is projected on for the shares, and not for the counts.", "The d shell of Sr is wide enough to take in part of the neighbours' states, so its weight at the Fermi level can be too high.", "These states are calculated without spin–orbit coupling, which would split Te 5p."], "caution": "The crystal's structure or ground state is in some doubt; see the notes after the results.", "values": {"filled_shells": {"Te 5s": {"electrons_per_atom": 1.9, "centre_eV": -11.19, "lower_mark_eV": -12.6, "upper_mark_eV": -8.5}, "Te 5p": {"electrons_per_atom": 4.5, "centre_eV": -2.78, "lower_mark_eV": -4.8, "upper_mark_eV": -1.1}}, "states_at_the_fermi_level_per_eV_per_atom": 0.3, "mean_states_per_eV_per_atom_in_ranges_from_the_fermi_level": {"−1.5 to 0 eV": 0.34, "−0.3 to 0 eV": 0.3, "0 to 0.3 eV": 0.32, "0 to 1.5 eV": 0.34}, "shares_at_the_fermi_level_percent": {"Te 5p": 91, "Te 5s": 4, "Sr 4d": 2, "the rest": 3}, "states_at_the_fermi_level_per_eV_per_atom_of_its_element": {"Sr 4d": 0.028, "Te 5s": 0.017, "Te 5p": 0.37}}, "structure": {"cell": {"a": 4.595, "c": 6.572}, "sites": [["Sr", "1a", 0, 0, 0], ["Te", "1b", 0, 0, 0.5], ["Te", "1c", 0.5, 0.5, 0], ["Te", "1d", 0.5, 0.5, 0.5]], "relaxed_in": "r²SCAN+rVV10", "starting_structure": "a calculated one from the Alexandria database"}, "ground_state": {"method": "r²SCAN+rVV10", "program": "our DFT code", "energy_above_hull_meV_per_atom": 98, "magnetic_order": "none"}, "notes_on_the_results": {"notes": ["Within 1.5 eV of the Fermi level the density of states, per eV and atom and averaged over about 0.1 eV, is highest (0.43) at the upper end of that range. Within 1.5 eV of the Fermi level it is lowest (0.30) at −0.15 eV.", "The remaining notes are on the crystal's structure and ground state.", "Another structure of this formula, one built by analogy with a form of BaTe₃, in space group P4/mbm, lies 14 meV per atom below the crystal."]}, "run_times": {"this_property": ["Our DFT code, r²SCAN+rVV10 single point with density of states, 2 runs (4 atoms, 384 k-points, 1,960-point k-mesh for the density of states): 32 to 33 s each on 4 vCPUs (AMD EPYC).", "Of these, the runs added for the analysis of the shells (methods run: r²SCAN+rVV10) used 2.1 vCPU-minutes.", "Of these, the runs added for the analysis of the Fermi level (methods run: r²SCAN+rVV10) used 2.2 vCPU-minutes.", "A calculation may also rest on runs that weren't added for it."]}}